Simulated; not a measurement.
{"formula": "VCoGe", "space_group": "F-43m", "property": "lattice thermal conductivity", "of": {"temperature_K": 300}, "method": {"name": "the phonons' Boltzmann equation with three-phonon, four-phonon and isotope scattering, and wave-like tunnelling between branches, on forces from r²SCAN", "program": "The DFT code, phono3py 4.13 and FourPhonon 1.3, with our own scripts for the force constants", "known_error": "In our test of r²SCAN near 300 K on 44 crystals that are bonded in three dimensions, it lay typically 13% above single crystals' measured values and 50% above polycrystals', and one in ten was off by a factor of 2."}, "notes": ["The conductivity is a mean over directions, for the perfect lattice as it is at 0 K, whether or not that survives to this temperature.", "The force constants were fitted to the forces in 78 randomly displaced supercells, with Born charges found by perturbation theory with r²SCAN.", "The strongest bonds set the cubic forces' share, which says little of a loosely held atom.", "The carriers' medians are weighted by the heat that each mode carries, and that of the free path needn't be the product of the other two. These medians follow whichever modes still carry the heat, so more scattering can raise them.", "Branches are counted from the lowest at each wavevector.", "The phonons' mesh has 4,913 wavevectors, and a listed mode's share of the heat is that of all its equivalent wavevectors together. The modes nearest Γ also stand for the longer waves that the mesh misses, so their shares, and those of the lowest frequencies, depend on the mesh.", "The grains' walls are taken to scatter every phonon.", "The crystal is taken as perfectly ordered, and any mixing of its elements on one kind of site, as in a solid solution, would usually lower the conductivity, and greatly if their masses differ widely.", "Wavevectors q are in the reciprocal axes of the conventional cell.", "The remaining notes are on the crystal's structure and ground state.", "In an intermetallic compound, boride, carbide or silicide of a transition metal, the gap in r²SCAN can be too wide as well as too narrow."], "structure": {"cell": {"a": 5.469}, "sites": [["V", "4a", 0, 0, 0], ["Co", "4c", 0.25, 0.25, 0.25], ["Ge", "4b", 0.5, 0.5, 0.5]], "relaxed_in": "r²SCAN", "starting_structure": "a calculated one from the Open Quantum Materials Database"}, "values": {"conductivity_W_per_m_K": 33, "isotopically_pure_conductivity_W_per_m_K": 35, "conductivity_in_100_nm_grains_W_per_m_K": 18, "frequency_below_which_heat_is_carried_in_100_nm_grains_cm-1": {"50%": 140, "90%": 259}, "percent_of_heat_by_the_lowest_three_branches_in_100_nm_grains": 77, "lattice_thermal_diffusivity_mm2_per_s": 12, "isochoric_heat_capacity_MJ_per_m3_K": 2.7, "heat_carriers": {"median_free_path_nm": 57, "median_speed_km_per_s": 3.5, "median_lifetime_ps": 14, "percent_of_heat_capacity_that_carries_half_the_heat": 2.7}, "frequency_below_which_heat_is_carried_cm-1": {"50%": 110, "90%": 243}, "percent_of_heat_by_frequency_cm-1": {"0 to 50": 20, "50 to 100": 24, "100 to 150": 26, "150 to 200": 14, "200 to 250": 8, "250 to 300": 6, "over 300": 2}, "percent_of_heat_by_branch": {"1": 22, "2": 27, "3": 36, "4": 6, "5": 3, "6": 3, "7 to 9": 3}, "modes_that_carry_the_most_heat": [{"branch": 3, "at": "q = (1/17, 1/17, 1/17)", "equivalent_wavevectors": 8, "frequency_cm-1": 41, "speed_km_per_s": 6.6, "lifetime_ps": 150, "percent_of_heat": 6.1}, {"branch": 3, "at": "q = (3/17, 1/17, 1/17)", "equivalent_wavevectors": 24, "frequency_cm-1": 78, "speed_km_per_s": 6.3, "lifetime_ps": 42, "percent_of_heat": 3.3}, {"branch": 3, "at": "q = (2/17, 2/17, 0)", "equivalent_wavevectors": 12, "frequency_cm-1": 66, "speed_km_per_s": 6.4, "lifetime_ps": 50, "percent_of_heat": 2.2}, {"branch": 3, "at": "q = (2/17, 0, 0)", "equivalent_wavevectors": 6, "frequency_cm-1": 47, "speed_km_per_s": 6.5, "lifetime_ps": 66, "percent_of_heat": 1.8}, {"branch": 1, "at": "q = (2/17, 0, 0)", "equivalent_wavevectors": 6, "frequency_cm-1": 26, "speed_km_per_s": 3.6, "lifetime_ps": 190, "percent_of_heat": 1.6}, {"branch": 2, "at": "q = (2/17, 0, 0)", "equivalent_wavevectors": 6, "frequency_cm-1": 26, "speed_km_per_s": 3.6, "lifetime_ps": 190, "percent_of_heat": 1.6}, {"branch": 2, "at": "q = (3/17, 1/17, 1/17)", "equivalent_wavevectors": 24, "frequency_cm-1": 43, "speed_km_per_s": 3.6, "lifetime_ps": 62, "percent_of_heat": 1.6}, {"branch": 2, "at": "q = (2/17, 2/17, 0)", "equivalent_wavevectors": 12, "frequency_cm-1": 38, "speed_km_per_s": 3.7, "lifetime_ps": 100, "percent_of_heat": 1.5}], "heat_capacity_weighted_anharmonic_linewidth_percent_of_frequency": 0.32, "cubic_forces_at_classical_thermal_displacements_percent_of_harmonic": 13, "four_phonon_percent_of_heat_carrying_phonons_scattering": 4, "tunnelling_percent_of_conductivity": 0}, "ground_state": {"method": "r²SCAN", "program": "dft", "energy_above_hull_meV_per_atom": 0, "magnetic_order": "none"}, "notes_on_the_results": {"notes": ["The conductivity would be 5% higher without four-phonon scattering, and 3% lower in the relaxation-time approximation.", "Our own correction for the longest sound waves, which phono3py's mesh samples poorly, gives 7% of the conductivity.", "By the fitted force constants, the lowest optical mode at Γ is 257 cm⁻¹, with 49% of its kinetic energy on Ge and 49% on V; and the lowest mode of the waves that double the cell, at X, is 148 cm⁻¹, moving the atoms mostly across the wavevector, with 61% of its kinetic energy on Ge, 24% on Co and 14% on V. A mode can be low because its atoms are heavy, so these shares needn't show which atom is held most loosely.", "A separate calculation of its harmonic spectrum, by frozen waves, found no imaginary mode at its own wavevectors."]}, "run_times": {"this_property": ["Drawing of randomly displaced supercells: 1 s on 4 vCPUs (Intel Xeon).", "r²SCAN single point, 76 runs: from 16 s (18 atoms, 3×3×3 k-mesh) to 39 s (24 atoms, 30 k-points) on 4 vCPUs (AMD EPYC), summing to 35 min.", "r²SCAN single point, 6 runs (30 atoms): from 12 s (30 k-points) to 18 s (40 k-points) on 16 vCPUs (AMD EPYC), summing to 91 s.", "r²SCAN DFPT permittivity and Born charges with their ground state (3 atoms, 7×7×7 k-mesh, further k-points of its own for the field's response): 17 s on 4 vCPUs (AMD EPYC).", "phono3py and FourPhonon, phonon Boltzmann transport with three-phonon scattering and randomly sampled four-phonon processes, after a fit of force constants to given forces (3 atoms, 4,913 three-phonon q-points): 91 s on 16 vCPUs (AMD EPYC).", "Together these used 3.1 vCPU-hours."]}}